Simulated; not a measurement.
{"material": "amorphous SrTiO₃", "defect": "Sr vacancy", "method": "These results are calculated by density functional theory, in the hybrid HSE06 unless a key names another functional. The film is modelled by 6 periodic cells, with no surface, which were chosen from 8 for a low energy and a wide gap. First the learned potential PET-MAD-S 1.6 quenched them from the melt at about 60 K/ps, with springs to keep hot anions from pairing. r²SCAN then aged each by keeping whichever of over 100 local disturbances lowered it, and r²SCAN+rVV10 relaxed it to zero stress. Plain r²SCAN then relaxed its atoms once more. Each site is a random Sr atom of a cell. The film only relaxes about the defect, and isn't melted or annealed with it. The search can move the defect by a bond or more, and to another place at each charge. Our plane-wave PAW DFT code relaxed each charge at fixed volume and spin, first in r²SCAN (500 eV) from distorted starts and from the neighbouring charges' structures, and then in HSE06 (450 eV) from the best of those, at Γ. Spin–orbit coupling and zero-point motion are left out. Charged cells have Kumagai and Oba's correction, and vertical levels that of Gake et al., both in our own code, with the film's dielectric constants from perturbation theory in r²SCAN, at Γ in one to three of its cells.", "known_error": "In our tests, mostly on vacancies, H and main-group guests in oxides and nitrides, a site's thermodynamic level in HSE06 moved by 0.05 eV in VASP at the same structures (root mean square), by 0.2 in a cell four times as large, and by 0.2 with 60% more starts, which moved a mean of six sites by 0.1. Most hardly moved, and a few by 1 eV or more. Those starts moved HSE06's vertical levels by 0.4 eV, and formation energies in both HSE06 and r²SCAN by 0.2, apart from two sites in Si₃N₄. Where we compared them, HSE06's gaps of such cells lay from about 1.5 eV under measured ones (SiO₂ and AlN) to about 1 over (Nb₂O₅), so whether a level near an edge is in a real film's gap isn't settled.", "check_against_measurements": "In HSE06, eleven vertical levels in amorphous oxides were 0.9 eV from measured absorption, photoemission and detrapping energies (root mean square), which misses our bar of 0.6, though an absorption also has the attraction that these leave out. The error in a change was 1.2 eV, against 2.1 for predicting none. HSE06's thermodynamic levels in two silicate glasses failed against redox potentials in melts: under 80% of pairs were in order, and changes were worse than predicting none. A melt compensates each charge and these cells don't, and the errors follow the defect's charge, by about 1 eV for each unit.", "definitions": "A level is the Fermi level at which two relaxed charges are equal in energy, whatever barrier lies between them. A vertical level keeps the atoms of its first charge, and has no attraction between electron and hole. Each method's edges are its own highest filled and lowest empty levels of the same cell with nothing added. They can be tail states, and they and the film's own traps can lie on the miscoordinated atoms that a fast quench leaves. U is the level at which a charge gains an electron less that at which it loses one. It is given only at sites where every carrier is on or beside the defect, so its mean needn't be the difference of the mean levels. A carrier counts as spread if under about half of it lies in a sphere of 15 atoms' volume. So small a cell can't hold a shallow, hydrogen-like state. A state with no unpaired electron is spin-restricted. Each method has its own state of each charge, which is the lowest that it found, except that one with a spread carrier has to be 0.7 eV lower to count, and one with a carrier trapped elsewhere 0.5 eV. Charges that weren't tried can be lower, as the film itself can trap further carriers. A bond is any contact within 0.45 Å of the covalent radii's sum that no third atom bridges at over 80°. Formation energies have the Fermi level at the method's own valence edge, and exchange atoms with fcc Sr. They leave out what the glass itself gained, where undoing the defect shows a gain. That as first relaxed is of the vacancy where it was made, with no search. An atom's spin or share is that in its Voronoi cell.", "charges_tried": ["0", "−1", "−2"], "site": "4 of 6", "place_angstrom": [0.3, 2.85, 11.68], "bonds_of_the_Sr_that_was_there_in_r2scan": "O at 2.42, O at 2.48, O at 2.54, O at 2.57, O at 2.63, O at 2.65, O at 2.72, O at 2.91 Å", "the_host_cells_atoms_by_number_of_bonds_in_r2scan": {"O": {"2": 1, "3": 5, "4": 33, "5": 22, "6": 2}, "Sr": {"6": 5, "7": 6, "8": 7, "9": 2, "11": 1}, "Ti": {"5": 8, "6": 13}}, "structure_before_relaxing_made_from_the_r2scan_host": {"lattice_angstrom": [[11.623, 0.086, 0.203], [0.08, 11.155, -0.234], [0.199, -0.234, 11.164]], "positions_angstrom": {"O1": [11.11, 8.14, 3.81], "O2": [3.4, 0.65, 3.55], "O3": [3.21, 3.46, 8.65], "O4": [3.97, 2.57, 1.75], "O5": [3.68, 6.94, 3.27], "O6": [11.49, 10.85, 5.06], "O7": [1.55, 6.43, 5.13], "O8": [6.95, 2.61, 6.33], "O9": [7.47, 6.14, 0.04], "O10": [7.49, 2.05, 10.64], "O11": [10.13, 10.28, 2.56], "O12": [7.24, 10.14, 2.81], "O13": [3.81, 10.5, 0.5], "O14": [6.5, 9.75, 10.36], "O15": [1.1, 6.54, 2.18], "O16": [7.29, 4.49, 8.95], "O17": [10.37, 5.46, 4.07], "O18": [10.84, 2.61, 5.48], "O19": [9.62, 5.87, 9.47], "O20": [6.92, 5.01, 4.86], "O21": [10.44, 7.16, 7.26], "O22": [8.85, 0.82, 4.83], "O23": [1.67, 3.46, 6.58], "O24": [8.97, 4.5, 6.59], "O25": [1.11, 10.82, 2.01], "O26": [4.11, 9.79, 8.97], "O27": [4.5, 1.27, 10.24], "O28": [3.69, 7.41, 7.59], "O29": [6.47, 0.23, 7.85], "O30": [5.44, 8.29, 1.17], "O31": [1.37, 2.44, 2.83], "O32": [5.07, 9.1, 5.41], "O33": [5.28, 3.84, 10.75], "O34": [1.53, -1.08, 10.09], "O35": [9.07, 6.86, 1.97], "O36": [2.56, 4.17, 11.43], "O37": [2.23, 0.94, 8.79], "O38": [6.06, 7.23, 9.67], "O39": [6.73, 4.07, 1.74], "O40": [2.04, 1.56, 0.28], "O41": [11.88, 12.34, 7.32], "O42": [1.95, 9.81, 7.21], "O43": [1.0, 7.49, 8.68], "O44": [10.41, 7.88, -0.2], "O45": [7.34, 1.69, 2.69], "O46": [6.11, 0.27, 5.12], "O47": [1.86, 9.1, 3.93], "O48": [3.98, 2.0, 6.27], "O49": [5.12, 4.59, 7.12], "O50": [0.36, 3.55, 9.21], "O51": [10.92, 9.75, 8.68], "O52": [8.57, 8.22, 9.12], "O53": [8.54, 11.24, 0.61], "O54": [9.89, 2.08, 2.1], "O55": [6.88, 7.75, 4.09], "O56": [3.34, 7.62, 10.31], "O57": [10.95, 5.43, 1.13], "O58": [10.36, 1.29, 10.52], "O59": [9.04, 1.12, 7.44], "O60": [7.16, 6.52, 7.28], "O61": [9.22, 3.81, 11.27], "O62": [7.91, 9.56, 5.97], "O63": [3.8, 4.24, 4.76], "Sr64": [2.61, 4.55, 2.73], "Sr65": [7.93, 8.8, 0.78], "Sr66": [4.36, 5.59, 9.25], "Sr67": [5.87, 0.79, 0.88], "Sr68": [6.24, 6.29, 2.4], "Sr69": [6.28, 8.84, 7.84], "Sr70": [0.44, 8.44, 6.09], "Sr71": [8.75, 7.08, 5.44], "Sr72": [4.78, 6.62, 5.5], "Sr73": [5.73, 2.47, 8.61], "Sr74": [4.07, -0.26, 6.91], "Sr75": [9.58, 3.28, 8.81], "Sr76": [4.07, 9.48, 2.87], "Sr77": [11.09, 10.5, 0.31], "Sr78": [11.42, 5.0, 6.3], "Sr79": [5.34, 2.36, 4.06], "Sr80": [8.9, 3.42, 4.0], "Sr81": [13.21, 1.59, 5.3], "Sr82": [8.6, 10.82, 9.1], "Sr83": [1.09, 6.52, -0.32], "Ti84": [5.09, 8.64, 10.75], "Ti85": [7.66, 6.33, 9.13], "Ti86": [6.98, 4.16, 0.04], "Ti87": [10.41, 7.78, 8.99], "Ti88": [8.44, 0.3, 2.99], "Ti89": [7.17, 4.59, 6.58], "Ti90": [0.86, 10.81, 8.22], "Ti91": [10.32, 1.08, 6.12], "Ti92": [1.6, 2.68, 8.3], "Ti93": [11.67, 9.97, 3.46], "Ti94": [2.65, 8.35, 8.69], "Ti95": [6.72, 9.48, 4.64], "Ti96": [7.35, 0.8, 6.34], "Ti97": [3.55, 3.05, 0.04], "Ti98": [3.61, 3.7, 6.47], "Ti99": [8.92, 1.93, 0.59], "Ti100": [10.75, 6.55, 2.76], "Ti101": [1.93, 7.31, 3.64], "Ti102": [9.43, 5.97, 0.23], "Ti103": [2.33, 1.12, 2.14], "Ti104": [3.28, 11.07, 10.12]}}, "gap_in_hse06_ev": 4.8, "gap_in_r2scan_ev": 3.43, "levels": [{"charges": "0/−1", "above_valence_edge_in_hse06_ev": 2.02, "below_conduction_edge_in_hse06_ev": 2.78, "above_valence_edge_in_r2scan_ev": 1.11}, {"charges": "−1/−2", "above_valence_edge_in_hse06_ev": 1.25, "below_conduction_edge_in_hse06_ev": 3.55, "above_valence_edge_in_r2scan_ev": 0.57}, {"charges": "0/−2", "above_valence_edge_in_hse06_ev": 1.64, "below_conduction_edge_in_hse06_ev": 3.16, "above_valence_edge_in_r2scan_ev": 0.84}], "vertical_levels": [{"from_charge": "−1", "to_charge": "−2", "above_valence_edge_in_hse06_ev": 3.31, "below_conduction_edge_in_hse06_ev": 1.49}], "u_by_charge_in_hse06_ev": {"−1": -0.77}, "neutral_formation_energy_as_first_relaxed_in_r2scan_ev": 7.53, "states_in_hse06": [{"charge": "0", "unpaired_electrons": 0, "carriers": "on or beside the defect", "lowest_of_the_charges_tried_at_fermi_levels": "below 1.64 eV", "formation_energy_in_r2scan_ev": 7.88, "Sr_atoms_that_moved_over_1.2_angstrom_and_may_have_moved_the_defect": 1, "new_bonds_between_anions": ["O19–O44 at 1.47 Å"], "other_minima": [{"uncorrected_energy_over_this_in_hse06_ev": -0.32, "unpaired_electrons": 0, "carriers": "some trapped elsewhere in the film"}, {"uncorrected_energy_over_this_in_hse06_ev": 0.85, "unpaired_electrons": 2, "carriers": "some trapped elsewhere in the film"}], "unpaired_electrons_tried_in_either_method": [0, 2], "starts": {"HSE06": 4, "r²SCAN": 30}, "largest_force_ev_per_angstrom": 0.015, "relaxed_positions_of_atoms_that_moved_over_0.15_angstrom": {"O1": [10.99, 8.24, 3.62], "O2": [3.59, 0.57, 3.54], "O3": [3.1, 3.5, 8.5], "O6": [11.5, 10.84, 4.87], "O9": [7.5, 6.16, -0.11], "O10": [7.46, 2.14, 10.47], "O11": [10.24, 10.61, 2.39], "O17": [10.38, 5.54, 4.25], "O19": [10.42, 6.12, 10.02], "O23": [1.73, 3.34, 6.37], "O25": [1.3, 10.83, 2.04], "O28": [3.46, 7.36, 7.62], "O31": [1.5, 2.28, 2.93], "O32": [5.11, 9.13, 5.56], "O34": [1.39, -0.94, 10.25], "O35": [8.96, 6.69, 2.11], "O36": [2.75, 4.29, 11.38], "O38": [5.91, 7.25, 9.56], "O39": [7.07, 4.0, 1.49], "O41": [11.99, 12.23, 7.12], "O42": [1.87, 9.72, 7.41], "O43": [0.84, 7.51, 8.83], "O44": [10.22, 7.49, -0.21], "O50": [0.23, 3.73, 8.61], "O51": [10.79, 9.63, 8.4], "O52": [8.58, 7.97, 9.18], "O53": [8.56, 11.72, 0.67], "O54": [9.79, 2.55, 2.15], "O55": [6.74, 7.79, 3.99], "O57": [10.91, 5.3, 1.36], "O58": [10.87, 0.88, 9.83], "O59": [9.11, 1.0, 7.38], "O61": [9.23, 3.76, 11.09], "Sr64": [2.43, 4.44, 2.73], "Sr66": [4.14, 5.59, 9.27], "Sr67": [5.82, 0.77, 0.73], "Sr68": [6.2, 6.13, 2.43], "Sr69": [6.35, 8.99, 7.87], "Sr70": [0.41, 8.63, 5.99], "Sr73": [5.63, 2.42, 8.51], "Sr74": [3.89, -0.33, 6.99], "Sr75": [9.59, 3.06, 8.76], "Sr77": [11.39, 12.19, 0.75], "Sr78": [11.49, 5.0, 6.44], "Sr80": [8.96, 3.46, 4.28], "Sr81": [13.3, 1.42, 5.27], "Sr82": [8.75, 10.94, 9.28], "Sr83": [1.0, 6.36, -0.26], "Ti84": [4.93, 8.71, 10.77], "Ti85": [7.45, 6.49, 9.13], "Ti86": [6.9, 4.21, -0.35], "Ti87": [10.59, 7.85, 8.79], "Ti90": [0.56, 10.97, 8.5], "Ti92": [1.52, 2.68, 8.12], "Ti93": [11.7, 9.99, 3.28], "Ti99": [8.35, 2.49, 1.19], "Ti102": [9.39, 5.71, 0.51], "Ti103": [2.54, 1.11, 2.17], "Ti104": [3.11, 11.13, 10.07]}}, {"charge": "−1", "unpaired_electrons": 1, "carriers": "on or beside the defect", "formation_energy_in_r2scan_ev": 9.0, "correction_included_in_hse06_ev": 0.39, "Sr_atoms_that_moved_over_1.2_angstrom_and_may_have_moved_the_defect": 1, "atoms_with_most_spin": [{"atom": "O44", "spin": 0.54, "from_where_the_vacancy_was_made_angstrom": 4.8, "bonds": "Ti at 2.02, Ti at 2.10, Sr at 2.70, Sr at 2.75 Å"}, {"atom": "O19", "spin": 0.47, "from_where_the_vacancy_was_made_angstrom": 4.4, "bonds": "Ti at 1.99, Ti at 2.16, Ti at 2.19, Sr at 2.84 Å"}], "other_minima": [{"uncorrected_energy_over_this_in_hse06_ev": -0.09, "unpaired_electrons": 1, "carriers": "some trapped elsewhere in the film"}, {"uncorrected_energy_over_this_in_hse06_ev": 0.44, "unpaired_electrons": 1}, {"uncorrected_energy_over_this_in_hse06_ev": 0.88, "unpaired_electrons": 1}], "unpaired_electrons_tried_in_either_method": [1], "starts": {"HSE06": 4, "r²SCAN": 17}, "largest_force_ev_per_angstrom": 0.043, "relaxed_positions_of_atoms_that_moved_over_0.15_angstrom": {"O1": [11.04, 8.22, 3.56], "O2": [3.61, 0.58, 3.54], "O6": [11.49, 10.83, 4.88], "O10": [7.48, 2.14, 10.49], "O11": [10.24, 10.62, 2.39], "O12": [7.39, 10.12, 2.78], "O23": [1.76, 3.35, 6.42], "O25": [1.31, 10.86, 2.07], "O28": [3.5, 7.32, 7.62], "O31": [1.53, 2.32, 2.95], "O32": [5.13, 9.13, 5.57], "O34": [1.41, -0.97, 10.27], "O36": [2.76, 4.29, 11.38], "O39": [6.99, 3.95, 1.52], "O41": [12.0, 12.18, 7.12], "O42": [1.91, 9.68, 7.43], "O43": [0.85, 7.44, 8.81], "O44": [10.21, 7.57, -0.28], "O50": [0.3, 3.72, 8.7], "O51": [10.84, 9.61, 8.45], "O53": [8.56, 11.72, 0.7], "O54": [9.79, 2.56, 2.16], "O55": [6.75, 7.78, 4.02], "O58": [10.9, 0.88, 9.85], "Sr69": [6.4, 8.97, 7.88], "Sr70": [0.4, 8.65, 6.03], "Sr74": [3.91, -0.33, 7.04], "Sr77": [11.39, 12.21, 0.77], "Sr78": [11.5, 5.01, 6.46], "Sr80": [8.98, 3.45, 4.3], "Sr81": [13.31, 1.43, 5.28], "Sr82": [8.78, 10.94, 9.26], "Sr83": [1.04, 6.38, -0.27], "Ti85": [7.65, 6.5, 9.16], "Ti86": [6.9, 4.22, -0.32], "Ti87": [10.56, 7.8, 8.84], "Ti90": [0.58, 10.95, 8.53], "Ti93": [11.72, 9.99, 3.29], "Ti99": [8.34, 2.5, 1.2], "Ti102": [9.39, 5.84, 0.33], "Ti103": [2.55, 1.13, 2.17]}}, {"charge": "−2", "unpaired_electrons": 0, "lowest_of_the_charges_tried_at_fermi_levels": "above 1.64 eV", "formation_energy_in_r2scan_ev": 9.56, "correction_included_in_hse06_ev": 0.92, "other_minima": [{"uncorrected_energy_over_this_in_hse06_ev": 0.09, "unpaired_electrons": 0}], "unpaired_electrons_tried_in_either_method": [0, 2], "starts": {"HSE06": 2, "r²SCAN": 11}, "largest_force_ev_per_angstrom": 0.033, "relaxed_positions_of_atoms_that_moved_over_0.15_angstrom": {"O2": [3.61, 0.6, 3.63], "O3": [3.1, 3.57, 8.53], "O11": [10.29, 10.42, 2.46], "O12": [7.42, 10.15, 2.83], "O23": [1.69, 3.32, 6.45], "O25": [1.32, 10.85, 2.29], "O31": [1.53, 2.37, 3.16], "O37": [2.02, 1.07, 9.02], "O40": [2.08, 1.48, 0.47], "O44": [10.38, 7.68, -0.28], "O50": [0.24, 3.85, 8.72], "O53": [8.49, 11.4, 0.63], "O58": [10.26, 1.41, 10.4], "Sr65": [8.08, 8.92, 0.76], "Sr77": [11.53, 11.56, 0.64], "Sr81": [13.28, 1.33, 5.43], "Sr83": [1.03, 6.35, -0.37], "Ti88": [8.5, 0.44, 2.87], "Ti99": [8.96, 2.16, 0.51], "Ti103": [2.5, 1.2, 2.32]}}]}